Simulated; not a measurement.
{"formula": "SrCuTeF", "space_group": "P4/nmm", "property": "band gap", "method": {"name": "HSE06, without phonons or spin–orbit coupling, but for the values that name the coupling", "program": "dft", "known_error": "In our tests on 80 compounds of Cu or Ag, HSE06 missed the measured gap by 0.35 eV on average, and was usually too narrow."}, "notes": ["The change that spin–orbit coupling makes to the gap is from HSE06 made self-consistent with it."], "values": {"band_gap_eV": 2.54, "gap_type": "direct", "valence_top_at": "Γ", "conduction_bottom_at": "Γ", "least_direct_gap_eV": 2.54, "band_gap_with_spin_orbit_eV": 2.33, "least_direct_gap_with_spin_orbit_eV": 2.33}, "structure": {"origin_choice": 2, "cell": {"a": 4.24, "c": 9.206}, "sites": [["Sr", "2c", 0.25, 0.25, 0.3542], ["Cu", "2a", 0.75, 0.25, 0], ["Te", "2c", 0.25, 0.25, 0.8261], ["F", "2b", 0.75, 0.25, 0.5]], "relaxed_in": "r²SCAN", "starting_structure": "a calculated one from the Materials Project"}, "ground_state": {"method": "r²SCAN", "program": "dft", "energy_above_hull_meV_per_atom": 11, "band_gap_eV": 1.84, "band_gap_with_spin_orbit_eV": 1.69, "magnetic_order": "none"}, "run_times": {"this_property": ["HSE06 single point, 2 runs (8 atoms): 8 s (32 k-points) and 19 s (64 k-points) on 16 vCPUs.", "HSE06+SOC single point (8 atoms, 32 k-points): 96 s on 16 vCPUs (Intel Xeon).", "Together these used 33 vCPU-minutes."]}}